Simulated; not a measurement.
{"material": "amorphous SiO₂/largely crystalline HfO₂ with an oxide layer of 50% Ge and 50% Rb, at 3.6×10¹⁴ cations/cm²", "family": "thinner and thicker dipole layers between amorphous silica and largely crystalline hafnia", "design": {"dopant": "Rb", "codopant": "Ge", "share": 50, "cations": 4}, "added_cations_1e14_per_cm2": {"Ge": 1.81, "Rb": 1.81}, "method": "Learned potentials made this structure. NEP89 quenched the two films, and PET-MAD relaxed them, and then, with every mass set to 25 u, melted the middle of the stack at 5000 K, held it at 3200 K for 4.5 ps, cooled it to 1400 K in 9 ps and then to 100 K, and relaxed it. r²SCAN at 500 eV (PAW, Γ point, dipole correction) then relaxed it for up to 12 steps, towards 0.12 eV/Å. Atoms tagged 0 stayed where the potentials put them, and those tagged 2 moved as one body. The undoped stacks' and crystalline oxides' values were calculated beforehand in the DFT code, with the same PAW files. A threshold shift is the vacuum step of a blank, which is the same stack with a layer of HfO₂, less this stack's. The blank's layer has as many cations as this one. What HSE06 adds to the blank is taken from a blank with eight. No cell was tested for whether bonds still join the silica to the hafnia.", "check_against_measurements": "At this dose the method failed its check. With La, Al and Y, mean shifts from the blank were 0.165 V off, where predicting no shift gives 0.166, though the three came out in the measured order. From the stack with no layer, which wasn't the check's zero, they were 0.05 V off. The measured values were interpolated or scaled from other doses, and the other elements and quantities are unchecked at this one. No measured shift was compared for Ge. No measured shift was compared for Rb.", "limits": "There is no silicon channel, gate metal or fixed charge, and the layer was put at the interface by hand. The potentials have no explicit long-range electrostatics. PET-MAD's energies favour large dipoles more than r²SCAN's do, so it probably exaggerates differences between layers. The slab's free faces can set its gap. The melt's height is fixed by an assumed volume for each oxide, which the added thickness mostly repeats.", "note": "This is one small glass. Its step scatters from glass to glass by 0.6 to 1.2 V, depending on the layer, so only the mean of many is a prediction. A state's shares are as the DFT code divides it among the atoms, and another division would give other shares.", "zero_of_the_shifts": "The blank only adds HfO₂ to HfO₂, which should shift nothing, yet its vacuum step lies 0.21 ± 0.05 V from that of the stack with no layer, for an unknown cause. So the zero of these shifts is unsure by about that much, and those from the blank were mostly more negative than the measured ones.", "threshold_shift_of_all_cells_V": {"mean": -0.811, "standard_error": 0.086, "cells": 125, "mean_from_the_stack_with_no_layer": -0.596}, "r2SCAN": {"vacuum_step_hafnia_less_silica_eV": -0.407, "slab_gap_eV": 4.123, "highest_filled_state_shares": {"O": 0.95, "Si": 0.0, "Hf": 0.05, "Ge": 0.0, "Rb": 0.0}, "lowest_empty_state_shares": {"O": 0.42, "Si": 0.0, "Hf": 0.57, "Ge": 0.01, "Rb": 0.0}, "threshold_shift_V": -1.254, "largest_force_left_eV_per_angstrom": 0.052, "dopants": {"Ge": {"effective_coordination_number": 3.93, "oxygen_bond_angstrom": 1.754, "share_of_its_oxygens_on_Si": 0.12, "share_of_its_oxygens_on_Hf": 0.88}, "Rb": {"effective_coordination_number": 6.38, "oxygen_bond_angstrom": 2.935, "share_of_its_oxygens_on_Si": 0.29, "share_of_its_oxygens_on_Hf": 0.79}}, "Si_O_Si_bridges": 46, "oxygens_on_one_Si": 4, "O_O_bonds": 0}, "structure_from_the_learned_potentials": {"cell_angstrom": [10.5, 10.5, 28.0], "elements": "O Si O O O O Si O O O Si O O O Si O O Si O Si O Si O O O Si O Si Si O Si Si O O O O Si O O O O O Si O O O O O Si Si Si Si O O O O O O O O Si O O Si Si Si O O Si O Si O O Hf O Hf Hf Hf Hf O Hf O Hf Hf O O Hf O Hf O Hf O Hf O O Hf O O O Hf O Hf O O O O O O O O O O Hf O O O O O O O O O O O Hf Hf Hf O Hf O O Hf O O O O Hf O Hf O Hf O O O O O O O Ge O Rb Rb Ge", "tags": "010100001001101001000101011101000010001111011110110101011011111010010011112211221221121212112222111112212221122121222111122212211112121112222121111111111", "positions_angstrom": [[2.121, 7.28, 5.244], [6.353, 8.724, 9.97], [10.264, 1.556, 7.979], [5.335, 1.377, 14.856], [2.691, 8.242, 7.734], [8.355, 8.876, 6.799], [4.831, 10.38, 6.128], [0.05, 10.174, 6.018], [6.823, 0.814, 12.756], [6.27, 8.581, 8.367], [0.687, 0.964, 6.755], [2.483, 9.3, 11.448], [1.514, 2.481, 9.83], [10.127, 7.461, 5.615], [1.555, 7.982, 11.391], [0.096, 8.623, 8.031], [5.405, 4.219, 6.394], [5.455, 5.97, 10.139], [1.073, 3.748, 7.584], [0.381, 2.865, 8.738], [3.674, 9.359, 5.549], [9.28, 3.123, 11.124], [3.021, 3.514, 5.721], [6.525, 7.164, 10.436], [0.8, 4.905, 5.26], [5.562, 4.43, 12.597], [6.792, 5.005, 13.476], [5.378, 1.339, 13.256], [0.868, 6.426, 5.828], [5.197, 2.877, 12.766], [1.425, 3.586, 6.009], [3.498, 0.993, 8.35], [4.831, 1.484, 5.654], [4.603, 10.494, 7.72], [7.47, 9.771, 10.558], [6.742, 6.724, 6.637], [9.913, 8.779, 6.569], [4.023, 2.496, 7.952], [3.478, 0.751, 9.948], [2.506, 4.369, 11.296], [8.747, 9.704, 12.85], [8.408, 4.36, 11.668], [6.857, 8.356, 6.881], [3.985, 6.435, 10.65], [2.143, 6.826, 12.391], [9.622, 3.468, 9.568], [5.835, 4.666, 11.013], [1.055, 6.288, 7.447], [3.184, 5.71, 11.864], [8.295, 5.375, 12.957], [1.317, 7.613, 8.336], [9.472, 8.24, 13.054], [0.813, 2.128, 5.606], [0.082, 8.314, 11.884], [2.126, 0.716, 7.498], [4.334, 0.33, 12.518], [2.261, 1.858, 12.328], [6.137, 9.443, 5.885], [8.746, 1.571, 11.294], [1.44, 7.353, 9.907], [3.799, 10.182, 11.124], [0.175, 3.244, 11.946], [4.283, 5.359, 13.008], [5.452, 5.758, 7.007], [7.978, 0.201, 11.81], [3.242, 7.932, 6.216], [4.287, 6.706, 6.4], [4.946, 9.206, 10.573], [4.372, 2.923, 6.409], [5.309, 5.519, 8.614], [1.663, 3.009, 11.347], [8.451, 6.986, 12.717], [0.996, 4.372, 18.99], [5.884, 5.396, 17.616], [2.566, 3.408, 20.735], [4.316, 4.822, 21.221], [2.739, 5.485, 17.66], [9.557, 3.573, 18.525], [4.316, 10.07, 21.234], [6.071, 5.934, 20.94], [5.928, 9.238, 18.245], [9.565, 3.404, 20.739], [0.816, 4.82, 21.221], [0.514, 7.711, 16.309], [2.766, 3.399, 17.103], [2.566, 0.682, 20.938], [9.5, 0.141, 18.594], [4.315, 8.696, 22.706], [1.108, 0.769, 16.433], [7.812, 3.447, 22.693], [2.715, 9.14, 18.34], [5.826, 3.358, 17.115], [9.567, 2.154, 22.323], [2.565, 8.656, 20.751], [4.313, 3.45, 22.691], [0.817, 10.068, 21.234], [2.769, 0.792, 17.662], [4.288, 5.82, 16.532], [4.339, 2.281, 18.951], [0.314, 4.288, 15.138], [4.295, 8.634, 17.228], [7.818, 4.82, 21.224], [0.816, 6.254, 22.751], [7.764, 9.887, 19.138], [4.317, 1.011, 22.751], [6.063, 3.41, 20.737], [6.064, 8.658, 20.751], [0.438, 1.872, 18.197], [7.627, 4.367, 18.947], [0.817, 1.01, 22.752], [0.819, 3.449, 22.691], [7.217, 6.0, 16.163], [2.567, 7.401, 22.33], [4.249, 5.113, 19.016], [7.822, 6.254, 22.754], [9.566, 0.677, 20.943], [6.068, 0.682, 20.94], [0.831, 9.929, 19.105], [5.891, 0.791, 17.563], [2.837, 1.211, 15.168], [9.808, 10.431, 16.687], [9.568, 5.932, 20.936], [9.564, 8.654, 20.749], [4.316, 6.255, 22.75], [4.401, 1.812, 16.643], [7.815, 10.068, 21.236], [6.067, 2.158, 22.321], [9.621, 3.836, 16.626], [2.362, 2.537, 18.865], [8.367, 1.892, 18.574], [2.093, 3.966, 14.156], [2.567, 2.159, 22.32], [4.314, 9.942, 19.27], [2.565, 5.934, 20.936], [1.21, 5.833, 16.027], [0.455, 2.074, 14.889], [6.364, 2.439, 18.847], [7.817, 1.009, 22.756], [9.568, 7.4, 22.33], [0.817, 8.696, 22.706], [6.068, 7.403, 22.332], [1.882, 7.29, 18.009], [7.812, 8.694, 22.707], [1.694, 9.332, 16.375], [7.063, 8.978, 16.442], [9.424, 7.524, 17.413], [10.135, 8.05, 14.511], [6.631, 7.218, 18.36], [7.753, 7.465, 16.93], [9.445, 4.957, 13.978], [4.912, 7.872, 14.681], [8.009, 1.514, 15.408], [2.059, 2.255, 14.023]]}, "structure_after_r2SCAN": {"cell_angstrom": [10.5, 10.5, 28.0], "elements": "O Si O O O O Si O O O Si O O O Si O O Si O Si O Si O O O Si O Si Si O Si Si O O O O Si O O O O O Si O O O O O Si Si Si Si O O O O O O O O Si O O Si Si Si O O Si O Si O O Hf O Hf Hf Hf Hf O Hf O Hf Hf O O Hf O Hf O Hf O Hf O O Hf O O O Hf O Hf O O O O O O O O O O Hf O O O O O O O O O O O Hf Hf Hf O Hf O O Hf O O O O Hf O Hf O Hf O O O O O O O Ge O Rb Rb Ge", "tags": "010100001001101001000101011101000010001111011110110101011011111010010011112211221221121212112222111112212221122121222111122212211112121112222121111111111", "positions_angstrom": [[2.121, 7.28, 5.244], [6.267, 8.703, 9.976], [10.264, 1.556, 7.979], [5.148, 1.362, 14.852], [2.691, 8.242, 7.734], [8.355, 8.876, 6.799], [4.831, 10.38, 6.128], [0.05, 10.174, 6.018], [6.751, 0.75, 12.834], [6.27, 8.581, 8.367], [0.687, 0.964, 6.755], [2.383, 9.311, 11.429], [1.487, 2.472, 9.848], [10.127, 7.461, 5.615], [1.5, 7.962, 11.397], [0.096, 8.623, 8.031], [5.405, 4.219, 6.394], [5.396, 5.937, 10.149], [1.073, 3.748, 7.584], [0.381, 2.865, 8.738], [3.674, 9.359, 5.549], [9.199, 3.086, 11.1], [3.021, 3.514, 5.721], [6.437, 7.15, 10.459], [0.8, 4.905, 5.26], [5.499, 4.372, 12.582], [6.728, 4.949, 13.451], [5.287, 1.298, 13.265], [0.868, 6.426, 5.828], [5.151, 2.816, 12.714], [1.425, 3.586, 6.009], [3.498, 0.993, 8.35], [4.831, 1.484, 5.654], [4.603, 10.494, 7.72], [7.348, 9.761, 10.589], [6.742, 6.724, 6.637], [9.913, 8.779, 6.569], [4.023, 2.496, 7.952], [3.448, 0.752, 9.94], [2.36, 4.347, 11.359], [8.701, 9.673, 12.828], [8.365, 4.355, 11.631], [6.857, 8.356, 6.881], [3.906, 6.35, 10.632], [2.126, 6.831, 12.4], [9.601, 3.447, 9.557], [5.781, 4.626, 11.002], [1.055, 6.288, 7.447], [3.11, 5.666, 11.872], [8.227, 5.336, 12.941], [1.317, 7.613, 8.336], [9.395, 8.193, 13.048], [0.813, 2.128, 5.606], [0.017, 8.242, 11.885], [2.126, 0.716, 7.498], [4.278, 0.286, 12.488], [2.173, 1.79, 12.357], [6.137, 9.443, 5.885], [8.6, 1.558, 11.269], [1.412, 7.341, 9.904], [3.722, 10.157, 11.106], [0.072, 3.133, 11.96], [4.209, 5.281, 13.0], [5.452, 5.758, 7.007], [7.885, 0.18, 11.836], [3.242, 7.932, 6.216], [4.287, 6.706, 6.4], [4.825, 9.148, 10.518], [4.372, 2.923, 6.409], [5.309, 5.519, 8.614], [1.575, 2.952, 11.391], [8.371, 6.946, 12.701], [0.783, 4.211, 19.027], [5.626, 5.25, 17.637], [2.357, 3.234, 20.776], [4.108, 4.648, 21.261], [2.487, 5.328, 17.716], [9.343, 3.402, 18.556], [4.107, 9.896, 21.275], [5.862, 5.76, 20.981], [5.721, 9.079, 18.296], [9.356, 3.231, 20.78], [0.607, 4.646, 21.261], [0.317, 7.576, 16.343], [2.526, 3.231, 17.149], [2.357, 0.508, 20.979], [9.302, -0.025, 18.652], [4.106, 8.522, 22.747], [0.904, 0.609, 16.472], [7.604, 3.273, 22.734], [2.515, 8.986, 18.374], [5.606, 3.213, 17.17], [9.358, 1.98, 22.363], [2.357, 8.482, 20.791], [4.104, 3.276, 22.732], [0.608, 9.894, 21.275], [2.56, 0.632, 17.699], [4.026, 5.651, 16.565], [4.13, 2.124, 18.967], [0.138, 4.139, 15.18], [4.096, 8.432, 17.287], [7.609, 4.646, 21.265], [0.607, 6.08, 22.792], [7.558, 9.72, 19.173], [4.108, 0.837, 22.792], [5.855, 3.236, 20.777], [5.855, 8.484, 20.792], [0.222, 1.7, 18.238], [7.42, 4.191, 18.981], [0.608, 0.836, 22.793], [0.61, 3.275, 22.732], [6.928, 5.853, 16.155], [2.358, 7.227, 22.371], [4.019, 4.973, 19.051], [7.613, 6.08, 22.795], [9.357, 0.503, 20.984], [5.86, 0.509, 20.981], [0.636, 9.774, 19.151], [5.675, 0.628, 17.578], [2.65, 1.046, 15.21], [9.632, 10.218, 16.752], [9.359, 5.758, 20.977], [9.356, 8.48, 20.79], [4.108, 6.082, 22.791], [4.196, 1.67, 16.688], [7.606, 9.894, 21.277], [5.858, 1.984, 22.362], [9.437, 3.642, 16.646], [2.15, 2.361, 18.917], [8.154, 1.721, 18.602], [1.933, 3.812, 14.229], [2.358, 1.985, 22.361], [4.114, 9.791, 19.305], [2.356, 5.761, 20.976], [1.002, 5.693, 16.055], [0.272, 1.895, 14.885], [6.159, 2.289, 18.891], [7.608, 0.835, 22.797], [9.359, 7.227, 22.371], [0.608, 8.522, 22.747], [5.859, 7.229, 22.372], [1.644, 7.144, 18.04], [7.603, 8.52, 22.748], [1.518, 9.186, 16.414], [6.848, 8.821, 16.47], [9.196, 7.293, 17.373], [10.025, 7.995, 14.512], [6.425, 7.053, 18.391], [7.515, 7.291, 16.941], [9.355, 4.906, 13.98], [4.703, 7.693, 14.738], [7.801, 1.229, 15.508], [1.888, 2.104, 14.064]]}, "run_times": ["melt and quench of 2 cells with the learned potential PET-MAD, 64 runs (153 atoms): 1,929 to 5,661 s each on 4 vCPUs (AMD EPYC, Intel Xeon).", "r²SCAN relaxation, 128 runs (153 atoms): 96 to 841 s each on 16 vCPUs (AMD EPYC, Intel Xeon).", "HSE06 single point, 4 runs (153 atoms): 446 to 728 s each on 16 vCPUs (AMD EPYC, Intel Xeon)."]}